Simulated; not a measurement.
{"formula": "YScAu6", "space_group": "C2/m", "property": "plasma frequency and Fermi velocity", "method": {"name": "r²SCAN", "program": "The DFT code and BoltzTraP2 26.3.1", "known_error": "In our tests on 28 metals, its plasma frequencies missed the measured ones by 13% in the median and were mostly too high, most of all in the magnets Fe and FeSn, at 1.7 and 2.6 times the measured."}, "notes": ["BoltzTraP2 interpolated the bands from 3038 irreducible k-points. The sums over the Fermi surface are at 300 K, without spin–orbit coupling. The plasma frequency is Drude's, unscreened. All electrons are taken to have one mean free path λ, which isn't calculated. Correlations that make electrons heavier are left out."], "caution": "The crystal's structure or ground state is in some doubt; see the notes after the results.", "values": {"plasma_frequency_eV": 5.34, "rms_fermi_velocity_1e5_m_per_s": 6.93, "resistivity_times_mean_free_path_1e-16_ohm_m2": 12.9, "lowest_plasma_frequency_eV": 4.81, "highest_plasma_frequency_eV": 5.7, "resistivity_times_mean_free_path_along_best_axis_1e-16_ohm_m2": 11.5, "resistivity_times_mean_free_path_along_worst_axis_1e-16_ohm_m2": 15.1}, "structure": {"cell": {"a": 9.077, "b": 4.359, "c": 8.706, "beta": 118.35}, "sites": [["Y", "2a", 0, 0, 0], ["Sc", "2c", 0, 0, 0.5], ["Au", "4i", 0.2467, 0, 0.8607], ["Au", "4i", 0.2524, 0, 0.3844], ["Au", "4i", 0.4935, 0, 0.2522]], "relaxed_in": "r²SCAN", "starting_structure": "a calculated one from the Alexandria database"}, "ground_state": {"method": "r²SCAN", "program": "dft", "energy_above_hull_meV_per_atom": 58, "magnetic_order": "none"}, "notes_on_the_results": {"notes": ["The plasma frequency is 5.70 eV along b, 5.47 at 11° from c and 4.81 at 11° from the normal to the bc plane, with a root mean square of 5.34. On their own k-mesh, these sums have 0.43 states per eV and atom at the Fermi level.", "The resistivity times λ is 11.5 × 10⁻¹⁶ Ω m² along b, 12.7 at 10° from [10−1] and 15.1 at 7° from [101], with a harmonic mean of 12.9.", "The remaining notes are on the crystal's structure and ground state.", "Another structure of this formula, one from OQMD in space group Pmm2, lies 45 meV per atom below the crystal."]}, "run_times": {"this_property": ["r²SCAN single point with band energies, 9 runs (8 atoms, 300 k-points): from 8 s (bands at 148 k-points) to 54 s (bands at 1,013 k-points) on 16 vCPUs, summing to 3.5 min.", "BoltzTraP2, band interpolation and Boltzmann transport, 4 runs (8 atoms, 6 bands): from 11 s (148 irreducible k-points) to 68 s (3,038 irreducible k-points) on 4 vCPUs (AMD EPYC), summing to 1.8 min.", "Together these used 63 vCPU-minutes."]}}